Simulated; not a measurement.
{"material": "amorphous SmTaO₄ on 4H-SiC", "family": "amorphous insulators on GaN and silicon carbide", "design": {"channel": "4H-SiC", "host": "Ta", "guest": "Sm", "share": 0.5, "nitrogen": 0}, "what": "one periodic stack of amorphous SmTaO₄ and 4H-SiC(0001), with two interfaces", "formula": "Sm15Ta15C120H24O72Si120", "method": "Quenched from the melt with the learned potential PET-MAD, and partly relaxed in r²SCAN (our DFT code) with the channel's inner planes held. The barriers use this stack's line-up, HSE06 edges for the channel, and dielectric-dependent PBE0 edges for the vibrating glass. The channel is two mirrored halves, whose backs are capped with hydrogen and face each other across a gap.", "check_against_measurements": {"summary": "Barriers for holes were compared with 18 photoemission values from three groups, mostly of simple oxides on GaN. A change of insulator within one group's values was 0.63 eV off, against 1.03 eV for predicting no change, but among the metal oxides alone it was hardly better than predicting no change. Barriers for electrons failed the same check (1.6 eV off, no better than no change), and oxynitrides, the interface's own dipole and the other properties are unchecked.", "properties": {"barrier for holes": {"bar": "missed, with an error in a change of 0.63 eV, where 0.5 was allowed and predicting no change gives 1.03", "least_change_taken_as_resolved": "0.65 eV"}}, "failed": {"barrier for electrons": "an error in a change of 1.63 eV, against a bar of 0.50 and 1.60 for predicting no change"}}, "known_limit": "Against 12 measured cases on GaN and SiC, ten of this method's conduction edges were within about 0.8 eV, as often high as low. MgO's was about 3 eV too low, and that of an oxide of Al and Ti 1.5 eV too high. So a change in the barrier for electrons between insulators was no better than predicting none. Where our DFT code holds a lanthanide's 4f shell in the core, it uses pslibrary's PAW files with an added f projector. That projector was set by agreement with VASP, so a repeat in VASP isn't wholly independent.", "caveats": ["The learned potential treated Sm as Y. DFT has Sm with its 4f shell in the core, so the edges leave out any 4f levels.", "By our own rule, a cell is partly crystallised if its cations' strongest Bragg peak is over half a perfect crystal's. Glassy ones have 0.15 to 0.4 of it, and some lie between.", "The hybrid's gaps of these glasses can miss those of real films by about 2 eV either way. Silica's is 9.9 eV against a measured 8.9 (Afanas'ev and Stesmans, 2000), and MgO's barriers on GaN are 2.3 eV for holes and 0.1 for electrons, against a measured 1.2 and 2.8 (Supardan and colleagues, 2019)."], "quench_ps": 13.8, "partly_crystallised": false, "strongest_bragg_peak_of_the_cations": 0.3, "barriers_ev": {"electrons": 0.414, "holes": 2.2}, "r2scan_gap_at_one_k_point_ev": 2.64, "largest_force_left_ev_angstrom": 0.402, "structure_from_learned_potential": {"lattice_angstrom": [[9.228, 5.328, 0.0], [-9.228, 5.328, 0.0], [0.0, 0.0, 44.539]], "sites_fractional": [["Si", 0.9965, 0.5004, 0.6156], ["Si", 0.1708, 0.8362, 0.6163], ["Si", 0.0072, 0.007, 0.6175], ["Si", 0.1651, 0.3419, 0.615], ["Si", 0.3399, 0.6703, 0.6155], ["Si", 0.3395, 0.166, 0.6154], ["Si", 0.4959, 0.4942, 0.6155], ["Si", 0.668, 0.8339, 0.617], ["Si", 0.503, 0.0002, 0.6137], ["Si", 0.6696, 0.3374, 0.6148], ["Si", 0.8384, 0.6717, 0.6153], ["Si", 0.8357, 0.1697, 0.616], ["C", 0.1683, 0.6676, 0.6027], ["C", 0.3351, 0.9995, 0.6008], ["C", 0.1724, 0.1733, 0.6028], ["C", 0.3349, 0.5027, 0.6007], ["C", 0.5045, 0.835, 0.6008], ["C", 0.5015, 0.3324, 0.6009], ["C", 0.6665, 0.666, 0.6028], ["C", 0.8364, 0.001, 0.6027], ["C", 0.6687, 0.1693, 0.6013], ["C", 0.8347, 0.504, 0.6007], ["C", 0.0051, 0.8388, 0.6021], ["C", 0.9981, 0.3359, 0.6007], ["Si", 0.1668, 0.6668, 0.5594], ["Si", 0.3332, 0.9997, 0.5585], ["Si", 0.1675, 0.1678, 0.5594], ["Si", 0.3336, 0.5005, 0.5587], ["Si", 0.501, 0.8334, 0.5587], ["Si", 0.5, 0.333, 0.5586], ["Si", 0.6665, 0.6666, 0.5594], ["Si", 0.8339, 0.9999, 0.5596], ["Si", 0.6672, 0.1673, 0.5588], ["Si", 0.8336, 0.5007, 0.5586], ["Si", 0.001, 0.8345, 0.5592], ["Si", 0.9994, 0.3338, 0.5587], ["C", 0.1667, 0.5, 0.5447], ["C", 0.3333, 0.8333, 0.5447], ["C", 0.1667, 1.0, 0.5447], ["C", 0.3333, 0.3333, 0.5447], ["C", 0.5, 0.6667, 0.5447], ["C", 0.5, 0.1667, 0.5447], ["C", 0.6667, 0.5, 0.5447], ["C", 0.8333, 0.8333, 0.5447], ["C", 0.6667, 1.0, 0.5447], ["C", 0.8333, 0.3333, 0.5447], ["C", 0.0, 0.6667, 0.5447], ["C", 0.0, 0.1667, 0.5447], ["Si", 0.1667, 0.5, 0.5022], ["Si", 0.3333, 0.8333, 0.5022], ["Si", 0.1667, 1.0, 0.5022], ["Si", 0.3333, 0.3333, 0.5022], ["Si", 0.5, 0.6667, 0.5022], ["Si", 0.5, 0.1667, 0.5022], ["Si", 0.6667, 0.5, 0.5022], ["Si", 0.8333, 0.8333, 0.5022], ["Si", 0.6667, 1.0, 0.5022], ["Si", 0.8333, 0.3333, 0.5022], ["Si", 0.0, 0.6667, 0.5022], ["Si", 0.0, 0.1667, 0.5022], ["C", 0.1667, 0.6667, 0.4881], ["C", 0.3333, 0.0, 0.4881], ["C", 0.1667, 0.1667, 0.4881], ["C", 0.3333, 0.5, 0.4881], ["C", 0.5, 0.8333, 0.4881], ["C", 0.5, 0.3333, 0.4881], ["C", 0.6667, 0.6667, 0.4881], ["C", 0.8333, 0.0, 0.4881], ["C", 0.6667, 0.1667, 0.4881], ["C", 0.8333, 0.5, 0.4881], ["C", 0.0, 0.8333, 0.4881], ["C", 0.0, 0.3333, 0.4881], ["Si", 0.1667, 0.6667, 0.4457], ["Si", 0.3333, 0.0, 0.4457], ["Si", 0.1667, 0.1667, 0.4457], ["Si", 0.3333, 0.5, 0.4457], ["Si", 0.5, 0.8333, 0.4457], ["Si", 0.5, 0.3333, 0.4457], ["Si", 0.6667, 0.6667, 0.4457], ["Si", 0.8333, 0.0, 0.4457], ["Si", 0.6667, 0.1667, 0.4457], ["Si", 0.8333, 0.5, 0.4457], ["Si", 0.0, 0.8333, 0.4457], ["Si", 0.0, 0.3333, 0.4457], ["C", 1.0, 0.5, 0.4317], ["C", 0.1667, 0.8333, 0.4317], ["C", 0.0, 0.0, 0.4317], ["C", 0.1667, 0.3333, 0.4317], ["C", 0.3333, 0.6667, 0.4317], ["C", 0.3333, 0.1667, 0.4317], ["C", 0.5, 0.5, 0.4317], ["C", 0.6667, 0.8333, 0.4317], ["C", 0.5, 1.0, 0.4317], ["C", 0.6667, 0.3333, 0.4317], ["C", 0.8333, 0.6667, 0.4317], ["C", 0.8333, 0.1667, 0.4317], ["Si", 1.0, 0.5, 0.3892], ["Si", 0.1667, 0.8333, 0.3892], ["Si", 0.0, 0.0, 0.3892], ["Si", 0.1667, 0.3333, 0.3892], ["Si", 0.3333, 0.6667, 0.3892], ["Si", 0.3333, 0.1667, 0.3892], ["Si", 0.5, 0.5, 0.3892], ["Si", 0.6667, 0.8333, 0.3892], ["Si", 0.5, 1.0, 0.3892], ["Si", 0.6667, 0.3333, 0.3892], ["Si", 0.8333, 0.6667, 0.3892], ["Si", 0.8333, 0.1667, 0.3892], ["C", 0.1667, 0.6667, 0.375], ["C", 0.3333, 0.0, 0.375], ["C", 0.1667, 0.1667, 0.375], ["C", 0.3333, 0.5, 0.375], ["C", 0.5, 0.8333, 0.375], ["C", 0.5, 0.3333, 0.375], ["C", 0.6667, 0.6667, 0.375], ["C", 0.8333, 0.0, 0.375], ["C", 0.6667, 0.1667, 0.375], ["C", 0.8333, 0.5, 0.375], ["C", 0.0, 0.8333, 0.375], ["C", 0.0, 0.3333, 0.375], ["H", 0.1667, 0.6667, 0.351], ["H", 0.3333, 0.0, 0.351], ["H", 0.1667, 0.1667, 0.351], ["H", 0.3333, 0.5, 0.351], ["H", 0.5, 0.8333, 0.351], ["H", 0.5, 0.3333, 0.351], ["H", 0.6667, 0.6667, 0.351], ["H", 0.8333, 0.0, 0.351], ["H", 0.6667, 0.1667, 0.351], ["H", 0.8333, 0.5, 0.351], ["H", 0.0, 0.8333, 0.351], ["H", 0.0, 0.3333, 0.351], ["Si", 0.9975, 0.5001, 0.9983], ["Si", 0.1689, 0.8352, 0.0005], ["Si", 0.999, 0.0023, 0.9987], ["Si", 0.1659, 0.3386, 0.999], ["Si", 0.3347, 0.6698, 0.9997], ["Si", 0.3343, 0.1661, 0.0007], ["Si", 0.499, 0.5058, 0.9992], ["Si", 0.6655, 0.8366, 0.0005], ["Si", 0.4995, 0.0023, 0.0027], ["Si", 0.6638, 0.3353, 0.002], ["Si", 0.8343, 0.669, 0.9987], ["Si", 0.828, 0.1709, 0.9992], ["C", 0.1658, 0.6666, 0.0133], ["C", 0.332, 0.0007, 0.0157], ["C", 0.1669, 0.1696, 0.0133], ["C", 0.333, 0.5033, 0.014], ["C", 0.4991, 0.8344, 0.0149], ["C", 0.4976, 0.3375, 0.0138], ["C", 0.6684, 0.6696, 0.0135], ["C", 0.8324, 0.0042, 0.0129], ["C", 0.6651, 0.1694, 0.0156], ["C", 0.8333, 0.503, 0.0137], ["C", 0.0002, 0.8349, 0.013], ["C", 0.9974, 0.3345, 0.0133], ["Si", 0.1665, 0.6662, 0.0561], ["Si", 0.3327, 1.0, 0.0573], ["Si", 0.1666, 0.1673, 0.0559], ["Si", 0.3332, 0.5005, 0.0563], ["Si", 0.4997, 0.833, 0.0569], ["Si", 0.4992, 0.3343, 0.0565], ["Si", 0.6672, 0.667, 0.0562], ["Si", 0.8334, 0.0012, 0.0559], ["Si", 0.6669, 0.1672, 0.0572], ["Si", 0.8338, 0.501, 0.0563], ["Si", 0.9999, 0.8335, 0.056], ["Si", 0.9995, 0.3335, 0.0559], ["C", 0.1667, 0.5, 0.0705], ["C", 0.3333, 0.8333, 0.0705], ["C", 0.1667, 1.0, 0.0705], ["C", 0.3333, 0.3333, 0.0705], ["C", 0.5, 0.6667, 0.0705], ["C", 0.5, 0.1667, 0.0705], ["C", 0.6667, 0.5, 0.0705], ["C", 0.8333, 0.8333, 0.0705], ["C", 0.6667, 1.0, 0.0705], ["C", 0.8333, 0.3333, 0.0705], ["C", 0.0, 0.6667, 0.0705], ["C", 0.0, 0.1667, 0.0705], ["Si", 0.1667, 0.5, 0.1131], ["Si", 0.3333, 0.8333, 0.1131], ["Si", 0.1667, 1.0, 0.1131], ["Si", 0.3333, 0.3333, 0.1131], ["Si", 0.5, 0.6667, 0.1131], ["Si", 0.5, 0.1667, 0.1131], ["Si", 0.6667, 0.5, 0.1131], ["Si", 0.8333, 0.8333, 0.1131], ["Si", 0.6667, 1.0, 0.1131], ["Si", 0.8333, 0.3333, 0.1131], ["Si", 0.0, 0.6667, 0.1131], ["Si", 0.0, 0.1667, 0.1131], ["C", 0.1667, 0.6667, 0.1272], ["C", 0.3333, 0.0, 0.1272], ["C", 0.1667, 0.1667, 0.1272], ["C", 0.3333, 0.5, 0.1272], ["C", 0.5, 0.8333, 0.1272], ["C", 0.5, 0.3333, 0.1272], ["C", 0.6667, 0.6667, 0.1272], ["C", 0.8333, 0.0, 0.1272], ["C", 0.6667, 0.1667, 0.1272], ["C", 0.8333, 0.5, 0.1272], ["C", 0.0, 0.8333, 0.1272], ["C", 0.0, 0.3333, 0.1272], ["Si", 0.1667, 0.6667, 0.1696], ["Si", 0.3333, 0.0, 0.1696], ["Si", 0.1667, 0.1667, 0.1696], ["Si", 0.3333, 0.5, 0.1696], ["Si", 0.5, 0.8333, 0.1696], ["Si", 0.5, 0.3333, 0.1696], ["Si", 0.6667, 0.6667, 0.1696], ["Si", 0.8333, 0.0, 0.1696], ["Si", 0.6667, 0.1667, 0.1696], ["Si", 0.8333, 0.5, 0.1696], ["Si", 0.0, 0.8333, 0.1696], ["Si", 0.0, 0.3333, 0.1696], ["C", 1.0, 0.5, 0.1836], ["C", 0.1667, 0.8333, 0.1836], ["C", 0.0, 0.0, 0.1836], ["C", 0.1667, 0.3333, 0.1836], ["C", 0.3333, 0.6667, 0.1836], ["C", 0.3333, 0.1667, 0.1836], ["C", 0.5, 0.5, 0.1836], ["C", 0.6667, 0.8333, 0.1836], ["C", 0.5, 1.0, 0.1836], ["C", 0.6667, 0.3333, 0.1836], ["C", 0.8333, 0.6667, 0.1836], ["C", 0.8333, 0.1667, 0.1836], ["Si", 1.0, 0.5, 0.2261], ["Si", 0.1667, 0.8333, 0.2261], ["Si", 0.0, 0.0, 0.2261], ["Si", 0.1667, 0.3333, 0.2261], ["Si", 0.3333, 0.6667, 0.2261], ["Si", 0.3333, 0.1667, 0.2261], ["Si", 0.5, 0.5, 0.2261], ["Si", 0.6667, 0.8333, 0.2261], ["Si", 0.5, 1.0, 0.2261], ["Si", 0.6667, 0.3333, 0.2261], ["Si", 0.8333, 0.6667, 0.2261], ["Si", 0.8333, 0.1667, 0.2261], ["C", 0.1667, 0.6667, 0.2403], ["C", 0.3333, 0.0, 0.2403], ["C", 0.1667, 0.1667, 0.2403], ["C", 0.3333, 0.5, 0.2403], ["C", 0.5, 0.8333, 0.2403], ["C", 0.5, 0.3333, 0.2403], ["C", 0.6667, 0.6667, 0.2403], ["C", 0.8333, 0.0, 0.2403], ["C", 0.6667, 0.1667, 0.2403], ["C", 0.8333, 0.5, 0.2403], ["C", 0.0, 0.8333, 0.2403], ["C", 0.0, 0.3333, 0.2403], ["H", 0.1667, 0.6667, 0.2643], ["H", 0.3333, 0.0, 0.2643], ["H", 0.1667, 0.1667, 0.2643], ["H", 0.3333, 0.5, 0.2643], ["H", 0.5, 0.8333, 0.2643], ["H", 0.5, 0.3333, 0.2643], ["H", 0.6667, 0.6667, 0.2643], ["H", 0.8333, 0.0, 0.2643], ["H", 0.6667, 0.1667, 0.2643], ["H", 0.8333, 0.5, 0.2643], ["H", 0.0, 0.8333, 0.2643], ["H", 0.0, 0.3333, 0.2643], ["Sm", 0.6993, 0.0236, 0.6835], ["O", 0.8535, 0.6791, 0.6522], ["O", 0.3436, 0.9593, 0.8573], ["Ta", 0.3323, 0.834, 0.7509], ["O", 0.3307, 0.8398, 0.91], ["O", 0.7845, 0.6169, 0.7778], ["Ta", 0.1594, 0.6759, 0.8133], ["Ta", 0.356, 0.9957, 0.6801], ["O", 0.2424, 0.038, 0.9116], ["Sm", 0.2387, 0.2657, 0.6805], ["O", 0.8035, 0.0091, 0.8774], ["O", 0.5061, 0.5732, 0.7934], ["O", 0.5012, 0.5298, 0.9625], ["O", 0.2908, 0.1712, 0.8023], ["O", 0.7906, 0.3759, 0.7125], ["O", 0.0284, 0.7002, 0.9076], ["O", 0.8229, 0.9046, 0.7083], ["O", 0.2652, 0.6508, 0.8459], ["O", 0.0277, 0.9279, 0.7535], ["O", 0.5268, 0.0759, 0.7035], ["Ta", 0.3437, 0.9781, 0.9378], ["O", 0.2897, 0.8103, 0.708], ["O", 0.6807, 0.3575, 0.6515], ["O", 0.3453, 0.6744, 0.9623], ["O", 0.3194, 0.4898, 0.7017], ["Sm", 0.911, 0.5553, 0.7479], ["Ta", 0.8082, 0.4975, 0.6804], ["Ta", 0.306, 0.5219, 0.8664], ["O", 0.4947, 0.8202, 0.7494], ["Sm", 0.169, 0.1729, 0.938], ["O", 0.6236, 0.1429, 0.8545], ["Ta", 0.5151, 0.6855, 0.9362], ["O", 0.4931, 0.0041, 0.9663], ["O", 0.1541, 0.3599, 0.6513], ["Sm", 0.9143, 0.8377, 0.7989], ["O", 0.5689, 0.8391, 0.9038], ["Sm", 0.2434, 0.1383, 0.7518], ["O", 0.0736, 0.7796, 0.8262], ["Sm", 0.1105, 0.9003, 0.8741], ["O", 0.7578, 0.4452, 0.9142], ["O", 0.4987, 0.3297, 0.7543], ["Sm", 0.442, 0.0852, 0.8146], ["O", 0.7931, 0.1173, 0.7301], ["Sm", 0.1532, 0.589, 0.9267], ["O", 0.352, 0.6749, 0.6522], ["Ta", 0.6914, 0.7966, 0.8721], ["Ta", 0.59, 0.4633, 0.7858], ["O", 0.8394, 0.671, 0.9611], ["O", 0.6588, 0.3297, 0.9656], ["O", 0.6281, 0.0878, 0.7929], ["O", 0.3451, 0.5626, 0.9103], ["Sm", 0.9884, 0.8543, 0.6879], ["Ta", 0.8352, 0.6421, 0.9191], ["O", 0.8567, 0.2619, 0.9051], ["Ta", 0.9092, 0.0356, 0.7408], ["O", 0.0662, 0.1805, 0.7788], ["O", 0.142, 0.6745, 0.7662], ["Sm", 0.5405, 0.6285, 0.6851], ["Ta", 0.9569, 0.2034, 0.8783], ["O", 0.0507, 0.0131, 0.8353], ["O", 0.1907, 0.8417, 0.9634], ["O", 0.597, 0.3423, 0.816], ["O", 0.6561, 0.6596, 0.9129], ["O", 0.3574, 0.828, 0.7981], ["O", 0.7405, 0.7967, 0.8311], ["O", 0.6466, 0.8275, 0.964], ["O", 0.3515, 0.1537, 0.6528], ["O", 0.8323, 0.1708, 0.6523], ["O", 0.1869, 0.8504, 0.654], ["O", 0.1689, 0.3466, 0.9627], ["O", 0.6576, 0.8291, 0.6543], ["O", 0.8693, 0.7859, 0.8839], ["O", 0.9819, 0.5011, 0.6528], ["O", 0.7997, 0.3639, 0.7723], ["O", 0.7965, 0.9319, 0.7759], ["O", 0.4982, 0.9941, 0.6507], ["O", 0.2417, 0.0496, 0.7037], ["Sm", 0.7936, 0.285, 0.8168], ["O", 0.2623, 0.3618, 0.8417], ["O", 0.4745, 0.469, 0.6518], ["Ta", 0.7236, 0.258, 0.9336], ["O", 0.1094, 0.4246, 0.8851], ["O", 0.0012, 0.0042, 0.9625], ["O", 0.9933, 0.6453, 0.7017], ["Sm", 0.583, 0.8318, 0.7986], ["Ta", 0.1349, 0.1942, 0.8176], ["O", 0.5535, 0.8683, 0.8479], ["O", 0.0098, 0.4916, 0.8147], ["O", 0.9666, 0.2254, 0.8355], ["Sm", 0.6393, 0.1898, 0.7462], ["O", 0.509, 0.6127, 0.8632], ["O", 0.9944, 0.5001, 0.9618], ["O", 0.7053, 0.573, 0.701], ["O", 0.3774, 0.025, 0.7594], ["O", 0.3369, 0.149, 0.9639], ["Sm", 0.1794, 0.571, 0.6821], ["O", 0.0269, 0.0178, 0.6542], ["Ta", 0.5104, 0.9716, 0.8762], ["O", 0.0886, 0.1557, 0.8923], ["O", 0.0909, 0.1715, 0.7205], ["O", 0.8024, 0.1808, 0.9627], ["O", 0.5513, 0.112, 0.9146]]}, "structure_after_r2scan": {"lattice_angstrom": [[9.228, 5.328, 0.0], [-9.228, 5.328, 0.0], [0.0, 0.0, 44.539]], "sites_fractional": [["Si", 0.9944, 0.497, 0.6145], ["Si", 0.168, 0.8323, 0.6155], ["Si", 0.0039, 0.0037, 0.6172], ["Si", 0.164, 0.3399, 0.6145], ["Si", 0.3381, 0.6679, 0.6155], ["Si", 0.3382, 0.1631, 0.6149], ["Si", 0.4957, 0.4932, 0.6157], ["Si", 0.6658, 0.8307, 0.6162], ["Si", 0.5007, 0.9975, 0.6128], ["Si", 0.6673, 0.334, 0.6144], ["Si", 0.8344, 0.6671, 0.6151], ["Si", 0.8347, 0.1679, 0.6151], ["C", 0.1666, 0.6647, 0.6023], ["C", 0.3328, 0.9968, 0.6003], ["C", 0.1707, 0.1706, 0.6029], ["C", 0.3342, 0.5008, 0.6008], ["C", 0.5023, 0.8325, 0.6004], ["C", 0.5, 0.3306, 0.6009], ["C", 0.6651, 0.6637, 0.6022], ["C", 0.8346, 0.9989, 0.6023], ["C", 0.667, 0.1669, 0.601], ["C", 0.8323, 0.5009, 0.6003], ["C", 0.002, 0.8353, 0.6022], ["C", 0.9974, 0.3336, 0.6], ["Si", 0.1666, 0.6662, 0.5592], ["Si", 0.3328, 0.9993, 0.5583], ["Si", 0.1675, 0.1675, 0.5594], ["Si", 0.3336, 0.5003, 0.5588], ["Si", 0.5006, 0.8328, 0.5585], ["Si", 0.4998, 0.3328, 0.5587], ["Si", 0.6661, 0.6661, 0.5593], ["Si", 0.8335, 0.9994, 0.5595], ["Si", 0.6669, 0.1669, 0.5586], ["Si", 0.833, 0.5001, 0.5584], ["Si", 0.0003, 0.8338, 0.5593], ["Si", 0.9994, 0.3334, 0.5583], ["C", 0.1667, 0.5, 0.5447], ["C", 0.3333, 0.8333, 0.5447], ["C", 0.1667, 1.0, 0.5447], ["C", 0.3333, 0.3333, 0.5447], ["C", 0.5, 0.6667, 0.5447], ["C", 0.5, 0.1667, 0.5447], ["C", 0.6667, 0.5, 0.5447], ["C", 0.8333, 0.8333, 0.5447], ["C", 0.6667, 1.0, 0.5447], ["C", 0.8333, 0.3333, 0.5447], ["C", 0.0, 0.6667, 0.5447], ["C", 0.0, 0.1667, 0.5447], ["Si", 0.1667, 0.5, 0.5022], ["Si", 0.3333, 0.8333, 0.5022], ["Si", 0.1667, 1.0, 0.5022], ["Si", 0.3333, 0.3333, 0.5022], ["Si", 0.5, 0.6667, 0.5022], ["Si", 0.5, 0.1667, 0.5022], ["Si", 0.6667, 0.5, 0.5022], ["Si", 0.8333, 0.8333, 0.5022], ["Si", 0.6667, 1.0, 0.5022], ["Si", 0.8333, 0.3333, 0.5022], ["Si", 0.0, 0.6667, 0.5022], ["Si", 0.0, 0.1667, 0.5022], ["C", 0.1667, 0.6667, 0.4881], ["C", 0.3333, 0.0, 0.4881], ["C", 0.1667, 0.1667, 0.4881], ["C", 0.3333, 0.5, 0.4881], ["C", 0.5, 0.8333, 0.4881], ["C", 0.5, 0.3333, 0.4881], ["C", 0.6667, 0.6667, 0.4881], ["C", 0.8333, 0.0, 0.4881], ["C", 0.6667, 0.1667, 0.4881], ["C", 0.8333, 0.5, 0.4881], ["C", 0.0, 0.8333, 0.4881], ["C", 0.0, 0.3333, 0.4881], ["Si", 0.1667, 0.6667, 0.4457], ["Si", 0.3333, 0.0, 0.4457], ["Si", 0.1667, 0.1667, 0.4457], ["Si", 0.3333, 0.5, 0.4457], ["Si", 0.5, 0.8333, 0.4457], ["Si", 0.5, 0.3333, 0.4457], ["Si", 0.6667, 0.6667, 0.4457], ["Si", 0.8333, 0.0, 0.4457], ["Si", 0.6667, 0.1667, 0.4457], ["Si", 0.8333, 0.5, 0.4457], ["Si", 0.0, 0.8333, 0.4457], ["Si", 0.0, 0.3333, 0.4457], ["C", 1.0, 0.5, 0.4317], ["C", 0.1667, 0.8333, 0.4317], ["C", 0.0, 0.0, 0.4317], ["C", 0.1667, 0.3333, 0.4317], ["C", 0.3333, 0.6667, 0.4317], ["C", 0.3333, 0.1667, 0.4317], ["C", 0.5, 0.5, 0.4317], ["C", 0.6667, 0.8333, 0.4317], ["C", 0.5, 1.0, 0.4317], ["C", 0.6667, 0.3333, 0.4317], ["C", 0.8333, 0.6667, 0.4317], ["C", 0.8333, 0.1667, 0.4317], ["Si", 1.0, 0.5, 0.3892], ["Si", 0.1667, 0.8333, 0.3892], ["Si", 0.0, 0.0, 0.3892], ["Si", 0.1667, 0.3333, 0.3892], ["Si", 0.3333, 0.6667, 0.3892], ["Si", 0.3333, 0.1667, 0.3892], ["Si", 0.5, 0.5, 0.3892], ["Si", 0.6667, 0.8333, 0.3892], ["Si", 0.5, 1.0, 0.3892], ["Si", 0.6667, 0.3333, 0.3892], ["Si", 0.8333, 0.6667, 0.3892], ["Si", 0.8333, 0.1667, 0.3892], ["C", 0.1667, 0.6667, 0.375], ["C", 0.3333, 0.0, 0.375], ["C", 0.1667, 0.1667, 0.375], ["C", 0.3333, 0.5, 0.375], ["C", 0.5, 0.8333, 0.375], ["C", 0.5, 0.3333, 0.375], ["C", 0.6667, 0.6667, 0.375], ["C", 0.8333, 0.0, 0.375], ["C", 0.6667, 0.1667, 0.375], ["C", 0.8333, 0.5, 0.375], ["C", 0.0, 0.8333, 0.375], ["C", 0.0, 0.3333, 0.375], ["H", 0.1667, 0.6667, 0.351], ["H", 0.3333, 0.0, 0.351], ["H", 0.1667, 0.1667, 0.351], ["H", 0.3333, 0.5, 0.351], ["H", 0.5, 0.8333, 0.351], ["H", 0.5, 0.3333, 0.351], ["H", 0.6667, 0.6667, 0.351], ["H", 0.8333, 0.0, 0.351], ["H", 0.6667, 0.1667, 0.351], ["H", 0.8333, 0.5, 0.351], ["H", 0.0, 0.8333, 0.351], ["H", 0.0, 0.3333, 0.351], ["Si", 0.994, 0.4955, 0.9993], ["Si", 0.1701, 0.8337, 0.9999], ["Si", 0.0018, 0.0028, 0.9982], ["Si", 0.1654, 0.3376, 0.9996], ["Si", 0.3353, 0.6675, 0.0015], ["Si", 0.3331, 0.164, 0.001], ["Si", 0.4972, 0.5009, 0.0002], ["Si", 0.6649, 0.8329, 0.0003], ["Si", 0.5005, 0.001, 0.003], ["Si", 0.6643, 0.3319, 0.001], ["Si", 0.8324, 0.6658, 0.999], ["Si", 0.8298, 0.1673, 0.9998], ["C", 0.1648, 0.6643, 0.0132], ["C", 0.3321, 0.9987, 0.0155], ["C", 0.1676, 0.1689, 0.0135], ["C", 0.3329, 0.5011, 0.0149], ["C", 0.5004, 0.8338, 0.0152], ["C", 0.4985, 0.334, 0.0136], ["C", 0.6672, 0.6668, 0.0136], ["C", 0.8326, 0.0004, 0.0127], ["C", 0.6664, 0.1678, 0.0155], ["C", 0.8309, 0.5001, 0.0139], ["C", 0.0008, 0.8332, 0.0122], ["C", 0.9967, 0.332, 0.014], ["Si", 0.1661, 0.6659, 0.0562], ["Si", 0.3325, 0.9995, 0.0572], ["Si", 0.1667, 0.1672, 0.0561], ["Si", 0.3331, 0.4999, 0.0567], ["Si", 0.5002, 0.8332, 0.0571], ["Si", 0.4995, 0.3336, 0.0564], ["Si", 0.667, 0.6665, 0.0563], ["Si", 0.8334, 0.0003, 0.0559], ["Si", 0.6671, 0.1672, 0.0571], ["Si", 0.8329, 0.5001, 0.0564], ["Si", 0.0001, 0.8333, 0.0557], ["Si", 0.9992, 0.3328, 0.0563], ["C", 0.1667, 0.5, 0.0705], ["C", 0.3333, 0.8333, 0.0705], ["C", 0.1667, 1.0, 0.0705], ["C", 0.3333, 0.3333, 0.0705], ["C", 0.5, 0.6667, 0.0705], ["C", 0.5, 0.1667, 0.0705], ["C", 0.6667, 0.5, 0.0705], ["C", 0.8333, 0.8333, 0.0705], ["C", 0.6667, 1.0, 0.0705], ["C", 0.8333, 0.3333, 0.0705], ["C", 0.0, 0.6667, 0.0705], ["C", 0.0, 0.1667, 0.0705], ["Si", 0.1667, 0.5, 0.1131], ["Si", 0.3333, 0.8333, 0.1131], ["Si", 0.1667, 1.0, 0.1131], ["Si", 0.3333, 0.3333, 0.1131], ["Si", 0.5, 0.6667, 0.1131], ["Si", 0.5, 0.1667, 0.1131], ["Si", 0.6667, 0.5, 0.1131], ["Si", 0.8333, 0.8333, 0.1131], ["Si", 0.6667, 1.0, 0.1131], ["Si", 0.8333, 0.3333, 0.1131], ["Si", 0.0, 0.6667, 0.1131], ["Si", 0.0, 0.1667, 0.1131], ["C", 0.1667, 0.6667, 0.1272], ["C", 0.3333, 0.0, 0.1272], ["C", 0.1667, 0.1667, 0.1272], ["C", 0.3333, 0.5, 0.1272], ["C", 0.5, 0.8333, 0.1272], ["C", 0.5, 0.3333, 0.1272], ["C", 0.6667, 0.6667, 0.1272], ["C", 0.8333, 0.0, 0.1272], ["C", 0.6667, 0.1667, 0.1272], ["C", 0.8333, 0.5, 0.1272], ["C", 0.0, 0.8333, 0.1272], ["C", 0.0, 0.3333, 0.1272], ["Si", 0.1667, 0.6667, 0.1696], ["Si", 0.3333, 0.0, 0.1696], ["Si", 0.1667, 0.1667, 0.1696], ["Si", 0.3333, 0.5, 0.1696], ["Si", 0.5, 0.8333, 0.1696], ["Si", 0.5, 0.3333, 0.1696], ["Si", 0.6667, 0.6667, 0.1696], ["Si", 0.8333, 0.0, 0.1696], ["Si", 0.6667, 0.1667, 0.1696], ["Si", 0.8333, 0.5, 0.1696], ["Si", 0.0, 0.8333, 0.1696], ["Si", 0.0, 0.3333, 0.1696], ["C", 1.0, 0.5, 0.1836], ["C", 0.1667, 0.8333, 0.1836], ["C", 0.0, 0.0, 0.1836], ["C", 0.1667, 0.3333, 0.1836], ["C", 0.3333, 0.6667, 0.1836], ["C", 0.3333, 0.1667, 0.1836], ["C", 0.5, 0.5, 0.1836], ["C", 0.6667, 0.8333, 0.1836], ["C", 0.5, 1.0, 0.1836], ["C", 0.6667, 0.3333, 0.1836], ["C", 0.8333, 0.6667, 0.1836], ["C", 0.8333, 0.1667, 0.1836], ["Si", 1.0, 0.5, 0.2261], ["Si", 0.1667, 0.8333, 0.2261], ["Si", 0.0, 0.0, 0.2261], ["Si", 0.1667, 0.3333, 0.2261], ["Si", 0.3333, 0.6667, 0.2261], ["Si", 0.3333, 0.1667, 0.2261], ["Si", 0.5, 0.5, 0.2261], ["Si", 0.6667, 0.8333, 0.2261], ["Si", 0.5, 1.0, 0.2261], ["Si", 0.6667, 0.3333, 0.2261], ["Si", 0.8333, 0.6667, 0.2261], ["Si", 0.8333, 0.1667, 0.2261], ["C", 0.1667, 0.6667, 0.2403], ["C", 0.3333, 0.0, 0.2403], ["C", 0.1667, 0.1667, 0.2403], ["C", 0.3333, 0.5, 0.2403], ["C", 0.5, 0.8333, 0.2403], ["C", 0.5, 0.3333, 0.2403], ["C", 0.6667, 0.6667, 0.2403], ["C", 0.8333, 0.0, 0.2403], ["C", 0.6667, 0.1667, 0.2403], ["C", 0.8333, 0.5, 0.2403], ["C", 0.0, 0.8333, 0.2403], ["C", 0.0, 0.3333, 0.2403], ["H", 0.1667, 0.6667, 0.2643], ["H", 0.3333, 0.0, 0.2643], ["H", 0.1667, 0.1667, 0.2643], ["H", 0.3333, 0.5, 0.2643], ["H", 0.5, 0.8333, 0.2643], ["H", 0.5, 0.3333, 0.2643], ["H", 0.6667, 0.6667, 0.2643], ["H", 0.8333, 0.0, 0.2643], ["H", 0.6667, 0.1667, 0.2643], ["H", 0.8333, 0.5, 0.2643], ["H", 0.0, 0.8333, 0.2643], ["H", 0.0, 0.3333, 0.2643], ["Sm", 0.6935, 0.0203, 0.6821], ["O", 0.8418, 0.6659, 0.6522], ["O", 0.3262, 0.9199, 0.8579], ["Ta", 0.3151, 0.8057, 0.7501], ["O", 0.3348, 0.8434, 0.9117], ["O", 0.7569, 0.6146, 0.7795], ["Ta", 0.1453, 0.6498, 0.8151], ["Ta", 0.3489, 0.9862, 0.6787], ["O", 0.2744, 0.0622, 0.909], ["Sm", 0.2307, 0.2517, 0.6801], ["O", 0.7635, 0.9636, 0.8717], ["O", 0.4789, 0.5264, 0.7927], ["O", 0.4909, 0.5131, 0.9632], ["O", 0.2553, 0.1269, 0.8037], ["O", 0.7938, 0.3676, 0.7121], ["O", 0.0211, 0.7041, 0.9111], ["O", 0.7871, 0.877, 0.7089], ["O", 0.2087, 0.5984, 0.8526], ["O", 0.9983, 0.884, 0.7502], ["O", 0.5167, 0.0699, 0.7027], ["Ta", 0.3577, 0.9948, 0.9381], ["O", 0.2881, 0.8044, 0.7074], ["O", 0.6768, 0.3496, 0.6514], ["O", 0.3493, 0.6735, 0.964], ["O", 0.3168, 0.473, 0.7032], ["Sm", 0.8916, 0.5685, 0.7466], ["Ta", 0.8134, 0.4878, 0.6793], ["Ta", 0.2869, 0.4861, 0.8682], ["O", 0.4705, 0.7777, 0.7486], ["Sm", 0.1739, 0.1869, 0.9345], ["O", 0.6039, 0.1036, 0.8545], ["Ta", 0.5045, 0.6686, 0.9379], ["O", 0.5009, 0.0069, 0.9665], ["O", 0.152, 0.3584, 0.6507], ["Sm", 0.9085, 0.8275, 0.8006], ["O", 0.5612, 0.8149, 0.9048], ["Sm", 0.2246, 0.1122, 0.7517], ["O", 0.0579, 0.7536, 0.8271], ["Sm", 0.1007, 0.8935, 0.8771], ["O", 0.7717, 0.4309, 0.9121], ["O", 0.477, 0.2986, 0.7558], ["Sm", 0.4226, 0.0524, 0.8154], ["O", 0.7862, 0.1078, 0.7311], ["Sm", 0.1583, 0.612, 0.9317], ["O", 0.3493, 0.6732, 0.6521], ["Ta", 0.6622, 0.7489, 0.8722], ["Ta", 0.5808, 0.4299, 0.7872], ["O", 0.828, 0.659, 0.9613], ["O", 0.6615, 0.3205, 0.9641], ["O", 0.6256, 0.0841, 0.7925], ["O", 0.3289, 0.5603, 0.9106], ["Sm", 0.9787, 0.8456, 0.6892], ["Ta", 0.8212, 0.6219, 0.9197], ["O", 0.8623, 0.2343, 0.9033], ["Ta", 0.8824, 0.0079, 0.741], ["O", 0.0396, 0.1454, 0.7788], ["O", 0.1259, 0.6651, 0.7659], ["Sm", 0.5494, 0.6283, 0.6882], ["Ta", 0.9339, 0.1376, 0.879], ["O", 0.0303, 0.0101, 0.84], ["O", 0.1991, 0.84, 0.9624], ["O", 0.568, 0.3131, 0.8202], ["O", 0.6357, 0.6276, 0.9138], ["O", 0.3396, 0.787, 0.7994], ["O", 0.7156, 0.7517, 0.8316], ["O", 0.6429, 0.8147, 0.9636], ["O", 0.3495, 0.1463, 0.6523], ["O", 0.8357, 0.1737, 0.6513], ["O", 0.1821, 0.8427, 0.6531], ["O", 0.1674, 0.3517, 0.9636], ["O", 0.6566, 0.8239, 0.6532], ["O", 0.841, 0.7402, 0.8821], ["O", 0.9752, 0.4928, 0.6515], ["O", 0.7505, 0.3755, 0.7754], ["O", 0.775, 0.9091, 0.7765], ["O", 0.494, 0.9894, 0.6498], ["O", 0.2325, 0.0345, 0.7031], ["Sm", 0.7759, 0.2723, 0.8194], ["O", 0.2535, 0.3639, 0.8335], ["O", 0.4796, 0.4713, 0.652], ["Ta", 0.7342, 0.248, 0.9335], ["O", 0.1417, 0.3161, 0.8884], ["O", 0.0118, 0.0128, 0.9623], ["O", 0.999, 0.6361, 0.6997], ["Sm", 0.5532, 0.7676, 0.7979], ["Ta", 0.1182, 0.1815, 0.8172], ["O", 0.5101, 0.8079, 0.8492], ["O", 0.0043, 0.4659, 0.8077], ["O", 0.9567, 0.2096, 0.8384], ["Sm", 0.6259, 0.1801, 0.7464], ["O", 0.487, 0.5599, 0.8647], ["O", 0.9816, 0.4895, 0.9628], ["O", 0.7271, 0.5759, 0.7043], ["O", 0.3634, 0.9948, 0.7605], ["O", 0.336, 0.1462, 0.9639], ["Sm", 0.1736, 0.5573, 0.6827], ["O", 0.0205, 0.014, 0.6539], ["Ta", 0.4947, 0.9342, 0.8767], ["O", 0.0134, 0.0401, 0.8992], ["O", 0.0628, 0.1337, 0.7195], ["O", 0.8109, 0.1739, 0.9628], ["O", 0.561, 0.1047, 0.9147]]}, "definitions": "The barrier for holes is the channel's valence edge less the insulator's, and that for electrons is the insulator's conduction edge less the channel's. By our own rule, the glass's valence edge passes over one filled level for every 20 anions, which in oxides usually puts it 0.2 to 0.7 eV under the highest, and with nitrogen can put it further. Its conduction edge passes over up to as many empty levels that are spread over fewer than ten atoms.", "run_times": ["r²SCAN and HSE06 on the channel's crystal in our DFT code (8 atoms): 8 s on 16 vCPUs (Intel Xeon).", "melt, quench and vibrations of the glass with PET-MAD, 6 runs (96 atoms): 1,898 to 2,671 s each on 4 vCPUs (AMD EPYC, Intel Xeon).", "r²SCAN relaxation of the glass in our DFT code, 6 runs (96 atoms): 141 to 667 s each on 16 vCPUs (AMD EPYC, Intel Xeon).", "levels of the glass in our DFT code, once with HSE06 and twice with dielectric-dependent PBE0, 6 runs (96 atoms): 195 to 432 s each on 16 vCPUs (AMD EPYC, Intel Xeon).", "melt and quench of the insulator on the channel with PET-MAD, 10 runs (270 atoms): 697 to 2,764 s each on 16 vCPUs (AMD EPYC, Intel Xeon).", "r²SCAN relaxation of the stack in our DFT code, 10 runs (366 atoms): 215 to 384 s each on 16 vCPUs (AMD EPYC, Intel Xeon)."]}